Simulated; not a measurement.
{"formula": "C2H5ClCuO4", "space_group": "P2_1/c", "property": "effective masses", "method": {"name": "r²SCAN+rVV10 without spin–orbit coupling or phonons, as the bare bands' conductivity masses, averaged over each edge's carriers at 300 K", "program": "The DFT code and BoltzTraP2 26.3.1"}, "notes": ["A carrier's mass is the harmonic mean over directions.", "The distance to the next band is the least at one k-point, among the states within 0.1 eV of the edge.", "A density-of-states mass is that of one band with both spins which would hold as many carriers.", "The moments are held in their order, which a real crystal may have lost at 300 K. Another order, even of nearly the same energy, can halve or double a heavy mass.", "Values are capped at 50 mₑ. A heavier mass is only rough, and the interpolation's noise can make it far too light.", "Coordinates of k are in the reciprocal axes of the conventional cell.", "The remaining notes are on the crystal's structure and ground state.", "r²SCAN binds monovalent Cu in oxides too weakly against divalent Cu and the metal, by about 0.1 eV for each Cu atom in our test against measurement. So it makes Cu₂O unstable against CuO and Cu, though the real one is stable. r²SCAN binds monovalent Cu in halides too weakly against divalent Cu and the metal, by 0.3 to 0.5 eV for each Cu atom in our tests against measurement. So it makes the real CuCl, CuBr and CuI unstable, and halides with less Cu too stable.", "Without a U, the gap in r²SCAN+rVV10 of a compound with moments on an open d shell can be several times too narrow.", "r²SCAN+rVV10 can choose the wrong magnetic order, or give one to a crystal that really has none."], "caution": "Some of these results are doubtful; see the notes after them.", "values": {"electron_mass_mₑ": 14, "electron_masses_by_direction_mₑ": {"at 2° from a": 7.4, "along b": 17, "at 2° from the normal to the ab plane": "over 50"}, "electron_density_of_states_mass_mₑ": 9.1, "effective_density_of_conduction_states_at_300_K_per_cm3": 6.9e+20, "conduction_bottom_at": "zone-boundary point k = (0.5, 0, 0)", "distance_to_the_next_conduction_band_of_its_spin_eV": 0.0, "distance_to_the_conduction_bottom_of_the_other_spin_eV": 3.28, "hole_mass_mₑ": 4.6, "hole_masses_by_direction_mₑ": {"along c": 1.8, "normal to the bc plane": 17, "along b": 48}, "hole_density_of_states_mass_mₑ": 5.4, "effective_density_of_valence_states_at_300_K_per_cm3": 3.2e+20, "valence_top_at": "zone-boundary point k = (0.5, 0, 0)", "distance_to_the_next_valence_band_of_its_spin_eV": 0.0, "distance_to_the_valence_top_of_the_other_spin_eV": 0.11}, "structure": {"cell": {"a": 7.591, "b": 9.827, "c": 7.406, "beta": 110.13}, "sites": [["Cu", "4e", 0.2141, 0.1459, 0.3521], ["H", "4e", 0.019, 0.5617, 0.7133], ["H", "4e", 0.0937, 0.5228, 0.1837], ["H", "4e", 0.2923, 0.7017, -0.0135], ["H", "4e", 0.3708, 0.7712, 0.2201], ["H", "4e", 0.3998, 0.1406, 0.8475], ["C", "4e", 0.4123, 0.7083, 0.1205], ["C", "4e", 0.461, 0.5664, 0.1997], ["O", "4e", 0.0343, 0.0015, 0.3204], ["O", "4e", 0.3397, 0.0012, 0.7406], ["O", "4e", 0.3782, 0.0198, 0.2834], ["O", "4e", 0.4314, 0.2317, 0.9158], ["Cl", "4e", 0.056, 0.2177, 0.9852]], "relaxed_in": "r²SCAN+rVV10", "starting_structure": "a measured one from the Crystallography Open Database"}, "ground_state": {"method": "r²SCAN+rVV10", "program": "dft", "energy_above_hull_meV_per_atom": 98, "magnetic_order": "ferromagnetic", "kind_of_order_is_decided_in_this_method": false}, "notes_on_the_results": {"notes": ["Electrons, whose edge lies at the zone-boundary point k = (0.5, 0, 0): 7.44 mₑ at 2° from a, 17.0 along b and 68 at 2° from the normal to the ab plane, with a harmonic mean of 14.4. Their density-of-states mass, that of one band with both spins which would hold as many carriers as all their valleys do, is 9.09 mₑ. At the edge's own wavevector, the next band of its spin lies 0.07 eV higher. Among the states within 0.1 eV of the edge, that vertical distance falls to zero. The other spin's edge lies about 3.28 eV higher.", "HSE06 puts the valence top at Γ, so the holes' masses may differ from these.", "The gap of these bands, 1.57 eV, is well under HSE06's, 3.90, but HSE06 can overstate the gaps of such compounds, so either may be the nearer.", "The remaining notes are on the crystal's structure and ground state.", "The magnetic order is undecided, since the lowest states are too close to rank with confidence."], "on_the_method": {"known_error": "We have no test on magnets or on bands as narrow as its electrons' and holes', whose masses depend strongly on the functional, and whose real carriers often hop as small polarons."}}, "run_times": {"this_property": ["r²SCAN+rVV10 single point with band energies, 5 runs (52 atoms, 72 k-points, spin-polarised): from 27 s (bands at 2 k-points) to 1.9 min (bands at 320 k-points) on 16 vCPUs (AMD EPYC), summing to 6.4 min.", "BoltzTraP2, band interpolation and Boltzmann transport (52 atoms, 12 bands, 246 irreducible k-points): 7 s on 4 vCPUs (AMD EPYC).", "Together these used 1.7 vCPU-hours."]}}